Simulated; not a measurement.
{"formula": "Zr2RhPd5", "space_group": "Pbam", "property": "Bader charges", "method": {"name": "r²SCAN, with Bader's analysis of the density", "program": "our DFT code", "known_error": "In our tests on over 100 crystals, our DFT code's and VASP's mean charges of an element differed by 0.01 e in the median, and by about 0.3 e at most, in perchlorates, where our DFT code's match a calculation with all the electrons."}, "notes": ["A Bader charge is not an oxidation state: in a salt it's usually smaller, and in an alloy it also counts how the atoms share the space.", "Our own script averages the atoms' charges, and gives any maximum of the density on a bond between two like atoms of a non-metal or metalloid to those atoms.", "Electrons between the atoms, as in an electride, count as an atom's unless the density has a maximum there."], "values": {"mean_charges_e": {"Zr": 1.79, "Rh": -0.69, "Pd": -0.58}, "mean_basin_volumes_Å3": {"Zr": 12.4, "Rh": 17.2, "Pd": 16.9}}, "structure": {"cell": {"a": 5.666, "b": 11.325, "c": 3.95}, "sites": [["Zr", "4g", 0.2351, 0.1201, 0], ["Rh", "2b", 0, 0, 0.5], ["Pd", "2d", 0, 0.5, 0.5], ["Pd", "4g", 0.2423, 0.3734, 0], ["Pd", "4h", 0.0114, 0.7496, 0.5]], "relaxed_in": "r²SCAN", "starting_structure": "a calculated one from the Alexandria database"}, "ground_state": {"method": "r²SCAN", "program": "our DFT code", "energy_above_hull_meV_per_atom": 0, "magnetic_order": "none"}, "run_times": {"this_property": ["Our DFT code, r²SCAN single point with Bader charges (16 atoms, 324 k-points): 20 s on 16 vCPUs (Intel Xeon)."]}}